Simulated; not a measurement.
{"material": "amorphous C₆₃Si₁₆H₁₄N₇ at 2.438 g/cm³", "nominal_atomic_percent": {"C": 63.0, "H": 14.0, "N": 7.0, "Si": 16.0}, "how_its_cells_were_made": "Learned potentials (NEPs) cooled 6 melts of about 112 atoms (starting temperature 3900 to 4000 K) at 8.8 to 35 K/ps, at the stated density. Of several coolings of each, the amorphous one of lowest energy was annealed by the learned potential PET-MAD. The amorphous ones were 4 from NEP89. VASP, in r²SCAN+rVV10 without spin, then relaxed each glass's atoms at 0 K. Springs hindered gas molecules from forming while it was hot. The density is an input. So fast a quench leaves far more dangling bonds than a real film has, and the composition may really crystallise or unmix.", "cell": "Number 4 of 4. One cell's values scatter about the glass's.", "atoms_in_the_cell": {"C": 71, "H": 16, "N": 8, "Si": 18}, "structure": {"method": "A learned potential's quench, last relaxed in r²SCAN+rVV10 by our DFT code.", "cubic_cell_side_angstrom": 10.041, "positions_angstrom": {"C": [[1.41, 3.31, 0.71], [6.68, 7.4, 1.2], [8.27, 7.74, 9.0], [7.65, 9.78, 1.92], [1.11, 7.74, 2.15], [6.4, 4.34, 2.22], [0.79, 3.55, 6.17], [1.09, 2.17, 6.32], [4.8, 2.29, 2.4], [2.54, 6.65, 4.82], [2.46, 9.81, 7.89], [5.33, 7.54, 1.11], [3.22, 5.58, 7.82], [3.21, 3.55, 3.89], [5.64, 5.7, 7.33], [1.3, 5.85, 5.01], [4.91, 2.11, 5.01], [0.38, 7.78, 8.14], [5.13, 9.89, 6.7], [1.6, 4.55, 5.5], [3.57, 3.63, 6.36], [1.36, 0.02, 8.9], [1.83, 3.92, 9.49], [4.1, 2.38, 3.76], [7.47, 8.71, 1.1], [2.54, 3.08, 1.61], [3.26, 4.2, 7.57], [4.2, 1.97, 0.05], [6.63, 9.38, 8.94], [2.81, 8.31, 7.78], [5.83, 0.49, 8.99], [5.55, 1.44, 0.0], [5.18, 0.73, 7.77], [0.23, 0.77, 8.75], [3.99, 2.26, 6.29], [4.46, 1.91, 7.65], [4.61, 8.85, 1.38], [5.33, 8.46, 6.99], [6.98, 6.03, 7.45], [0.1, 3.3, 1.11], [5.99, 3.08, 1.81], [7.26, 7.3, 8.15], [8.51, 0.98, 1.61], [2.19, 8.72, 2.57], [4.35, 6.38, 7.62], [3.64, 5.75, 4.9], [3.08, 7.1, 1.12], [8.17, 5.37, 6.75], [6.35, 8.37, 8.02], [7.56, 7.69, 4.91], [3.08, 4.32, 5.16], [9.63, 7.33, 9.15], [2.85, 3.42, 8.67], [1.79, 7.42, 8.15], [7.86, 2.01, 0.41], [3.25, 8.41, 1.69], [2.03, 6.05, 8.36], [9.94, 6.12, 4.6], [9.93, 8.28, 6.8], [6.08, 3.12, 5.13], [7.85, 9.0, 9.69], [3.76, 2.34, 8.81], [2.37, 3.73, 2.86], [9.13, 9.56, 6.54], [1.23, 5.14, 9.16], [4.12, 7.76, 7.54], [5.0, 6.01, 4.68], [4.32, 6.56, 0.86], [1.75, 6.59, 1.42], [6.46, 2.19, 0.69], [3.74, 2.44, 1.29]], "H": [[5.09, 9.47, 2.13], [7.18, 9.75, 2.88], [5.47, 4.69, 6.99], [0.78, 8.33, 6.16], [3.4, 1.54, 3.65], [4.55, 9.41, 0.44], [0.55, 8.35, 1.41], [5.14, 1.25, 2.37], [8.22, 9.57, 7.16], [6.08, 3.5, 6.15], [1.48, 4.34, 2.99], [1.3, 2.09, 3.95], [1.57, 9.6, 9.87], [1.86, 5.72, 2.06], [3.31, 0.14, 8.45], [4.52, 5.53, 0.58]], "N": [[4.81, 8.87, 4.31], [8.75, 3.1, 3.98], [0.77, 1.46, 3.34], [8.39, 2.31, 6.77], [2.21, 9.82, 4.98], [7.24, 0.61, 4.69], [9.66, 9.0, 3.75], [9.12, 6.2, 1.79]], "Si": [[3.11, 8.46, 4.36], [8.87, 6.9, 5.94], [2.48, 0.9, 6.29], [1.1, 9.9, 3.64], [5.78, 7.62, 5.17], [9.68, 7.3, 3.16], [0.24, 6.16, 0.4], [6.19, 4.72, 4.06], [5.51, 0.33, 5.03], [9.72, 1.21, 7.03], [8.75, 3.64, 9.92], [8.51, 4.79, 4.5], [7.71, 2.23, 5.13], [8.87, 0.58, 9.88], [9.5, 2.26, 2.6], [7.56, 5.61, 1.25], [8.35, 9.31, 4.87], [9.11, 3.86, 7.29]]}}, "density": {"method": "It's an input.", "g_per_cm3": 2.44}, "pressure": {"method": "The static pressure at that density, in r²SCAN+rVV10 by our DFT code.", "known_error": "It was within 1.5 GPa of VASP's in 19 films. It depends on the quench, and isn't a prediction of a deposited film's stress.", "gpa": 0.7}, "thermal_conductivity": {"method": "Calculated by the harmonic theory of Allen and Feldman, in r²SCAN+rVV10 without spin, by our plane-wave PAW DFT code. That relaxed the cell's atoms again at its volume, to 0.003 eV/Å, and found its force constants by perturbation theory, at 500 eV and the k-point (¼, ¼, ¼). They were interpolated to 4×4×4 wavevectors. The long-ranged forces of the Born charges are left out in this cell, where the filled and empty levels at that k-point, which may be a defect's, lie within 0.5 eV, and the levels there are smeared by 0.05 eV. A mode's diffusivity sums its couplings to the others by the heat flux, and we gave that sum's delta function a Gaussian's standard deviation of 2.2 meV, which is four spacings of the lower half of the modes. The modes have Bose–Einstein statistics, and the structure is frozen at every temperature. Anharmonicity, the long free paths of sound waves, any electrons' heat and a film's interfaces are left out.", "known_error": "It failed its check, and can read far too low. For 17 films of silicon nitride, silicon and carbon at room temperature, it gave a median 0.7 of the measured value, and 0.4 to 1.0 for eight in ten. It told them apart no better than one constant does. Hydrogenated silicon came out at a third of the measured value, and a bulk diamond-like carbon at under a tenth. Three carbon films read 0.8 to 1.5 at room temperature, and 0.4 to 0.9 at 100 K.", "cautions": ["Some of these results are doubtful; see the notes after them."], "at_300_k_w_per_m_k": 1.31, "along_x_y_and_z_at_300_k_w_per_m_k": [1.55, 1.33, 1.04], "by_temperature_w_per_m_k": {"100 K": 0.452, "150 K": 0.747, "200 K": 0.984, "250 K": 1.17, "300 K": 1.31, "400 K": 1.5, "500 K": 1.62, "600 K": 1.7}, "notes_on_the_results": {"cautions": ["In this cell, halving or doubling the Gaussian changes the value at 100 K by 18%."]}}, "notes_on_the_results": {"remarks": ["2 of the 6 melts ended with crystallites or stacked layers, and are left out."]}, "run_times": ["r²SCAN+rVV10 relaxation, perturbation theory and Allen–Feldman sums in our DFT code (113 atoms): 549 s on 16 vCPUs (AMD EPYC)."]}